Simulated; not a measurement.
{"material": "Fd-3m LaRh₂(100) on I4/mmm Gd₂BiO₂(001)", "family": "joints between two conductors", "design": {"substrate": "Gd2BiO2", "film": "LaRh2", "fit": 1}, "method": "One abrupt interface between two stoichiometric slabs in vacuum, at 0 K, with the film strained to the substrate. Indices are on the axes of each space group's standard setting. Each crystal was relaxed beforehand in r²SCAN+rVV10 in VASP. The learned potential PET-MAD ranked its faces and endings, and with D3 chose the arrangement, and but for magnetic metals and some other magnets set the film's thinning and inner displacements and each slab's far face, which DFT holds as they are. r²SCAN+rVV10 in our DFT code (PAW, 480 eV, dipole correction) relaxed up to 6 Å on each side of the interface, and the same atoms of each slab alone, for up to three pairs of endings. The values are those of the pair with the highest work of separation less the cost of its two cuts, which is the potential's less what the bare slabs gain in DFT.", "check_against_measurements": {"summary": "The works were compared with published values for 30 pairs. The 6 pairs of solid elements, whose values rest on estimated surface energies, were 0.27 J/m² off (root mean square), but the 24 of a metal on a carbide, nitride or boride, mostly measured as liquid drops and then raised by 28% (the median by which the solid metals' calculated surface energies exceed their liquids' measured surface tensions), were 1.3 J/m² too high on average, and their differences hardly beat predicting none (1.15 against 1.26 J/m²). The work functions of 41 faces, nearly all of elements, were 0.31 eV off, and 0.11 eV too low on average. Works between other compounds, and the distance, are unchecked. About a fifth of the library was added after this comparison: most of its magnets, ordered alloys and semimetals, every crystal of over 24 atoms, and those with Pr, Nd or a noble gas.", "properties": {"work of separation": {"bar": "missed, with an error in a change of 1.18 J/m², against a bar of 0.45 and 1.44 for predicting no change", "least_change_taken_as_resolved": "1.45 J/m²"}, "contact potential": {"bar": "missed, with an error in a change of 0.41 eV, against a bar of 0.30 and 0.82 for predicting no change", "least_change_taken_as_resolved": "0.45 eV"}}}, "known_limit": "Where our DFT code holds a lanthanide's 4f shell in the core, it uses pslibrary's PAW files with an added f projector. That projector was set by agreement with VASP, so a repeat in VASP isn't wholly independent.", "warnings": ["The 4f electrons of Gd are held in the core, as for a trivalent atom, by pslibrary's PAW files with an added f projector that was set by agreement with VASP.", "Nothing tests how far the two crystals would react in time, or whether this interface could be grown. Other faces, endings or oxygen contents can give very different values."], "substrate": {"formula": "Gd2BiO2", "space_group": "I4/mmm", "lattice_lengths_A": [3.882, 3.882, 13.511], "face": "(001)", "cells_in_the_ending": 1, "outer_planes_before_relaxing": "Bi, Gd at 2.3 Å", "on_the_relaxed_bare_face": "each element's outermost atom lies at a depth of 0.0 Å for Bi, 2.5 Å for Gd and 3.6 Å for O", "bare_work_function_eV": 5.07}, "film": {"formula": "LaRh2", "space_group": "Fd-3m", "lattice_lengths_A": [7.628, 7.628, 7.628], "face": "(100)", "cells_in_the_ending": 1, "outer_planes_before_relaxing": "Rh, La at 1.0 Å, Rh₂ at 1.9 Å, La at 2.9 Å (the cut goes through a plane of Rh₂, and leaves it partly filled, with Rh)", "on_the_relaxed_bare_face": "each element's outermost atom lies at a depth of 0.0 Å for Rh and 0.3 Å for La", "note": "The lattice lengths are the unstrained crystal's, and the bare levels the strained film's.", "bare_work_function_eV": 3.36}, "fit": "1 cell of LaRh₂(100) on 2 of Gd₂BiO₂(001), with [01-1] along [1-10], in 30.1 Å² and 41 atoms; the film is strained by +1.8% and +1.8% in the plane and −2.4% along its normal", "values": {"work_of_separation_J_per_m2": 2.65, "shortest_distance_across_A": 2.7, "contact_potential_eV": -1.71}, "standard_errors": {"work_of_separation_J_per_m2": 0.08, "contact_potential_eV": 0.3, "shortest_distance_across_A": 0.01}, "definitions": {"work_of_separation_J_per_m2": "The energy to part the interface into two relaxed slabs, with the film still strained.", "shortest_distance_across_A": "The shortest distance between an atom of the substrate and one of the film.", "contact_potential_eV": "The film's work function less the substrate's, on the bare faces that join.", "standard_errors": "Rough allowances for tied endings, a field in a slab, charge in r²SCAN's bands or a semimetal's gap on the k-mesh. They aren't statistical, and leave out the method's own error."}, "search": ["the learned potential PET-MAD, with D3's dispersion, relaxed 48 placings of 6 pairs of endings, and has a work of separation of 2.86 J/m² for this one", "Gd₂BiO₂ ends, before relaxing and in one cell of its face, in Bi, Gd at 2.3 Å", "LaRh₂ ends, before relaxing and in one cell of its face, in Rh, La at 1.0 Å, Rh₂ at 1.9 Å, La at 2.9 Å (the cut goes through a plane of Rh₂, and leaves it partly filled, with Rh)", "the potential has no spin, and was given Y in place of Gd"], "other_endings": ["in the same DFT with LaRh₂ ending in Rh₂, La at 1.0 Å, Rh₂ at 1.9 Å, La at 2.9 Å, which ranks 0.05 J/m² behind: contact potential −1.11 eV and work of separation 2.50 J/m², with a bare work function of 3.96 eV for LaRh₂ and Rh–Bi nearest across (its joined cell's furthest atom, of Bi, moved 0.34 Å)", "in the same DFT with Gd₂BiO₂ ending in Gd, O₂ at 1.1 Å, Gd at 2.3 Å and LaRh₂ ending in Rh₂, La at 1.0 Å, Rh₂ at 1.9 Å, La at 2.9 Å, which ranks 0.11 J/m² behind: contact potential −0.06 eV and work of separation 2.52 J/m², with a bare work function of 4.02 eV for Gd₂BiO₂, a bare work function of 3.96 eV for LaRh₂ and Rh–Gd nearest across (its joined cell's furthest atom, of Rh, moved 0.19 Å)", "another pair of endings ties with the first, in this ranking or in the potential's alone, so its values could have come first"], "bonding": "shortest distance across 2.70 Å (Rh–Bi, the film's atom first); contacts within 1.17 times their covalent radii and 0.7 Å of both atoms' shortest: Rh–Bi 26.5 per nm² at 2.70–3.04 Å, Rh–Gd 3.3 per nm² at 2.95 Å, La–Bi 13.3 per nm² at 3.11–3.54 Å", "structure": {"cell_A": [[3.882, 3.882, 0.0], [-3.882, 3.882, 0.0], [0.0, 0.0, 38.4]], "symbols": "Gd O O Gd Bi Gd O O Gd Bi Gd O O Gd Bi Gd O O Gd Bi Rh La Rh Rh La Rh Rh La Rh Rh La Rh Rh La Rh Rh La Rh Rh La Rh", "substrate_atoms": 20, "positions_from_the_learned_potential_A": [[1.94, 1.94, 7.14], [1.94, 3.88, 8.09], [-0.0, 5.83, 8.09], [3.88, 3.88, 9.31], [1.94, 1.94, 11.36], [0.01, 0.01, 13.51], [0.0, 5.83, 14.64], [1.94, 3.89, 14.6], [1.94, 1.95, 15.68], [-0.22, 0.24, 17.93], [-1.94, 1.94, 7.14], [-1.94, 3.88, 8.09], [-0.0, 1.94, 8.09], [-0.0, 3.88, 9.31], [1.94, 5.82, 11.36], [-0.0, 3.9, 13.5], [-0.0, 1.95, 14.6], [-1.94, 3.89, 14.64], [-1.93, 1.94, 15.67], [0.28, 3.63, 18.07], [0.02, 5.37, 31.26], [1.34, 2.88, 30.97], [0.21, 7.54, 29.75], [-1.73, 1.74, 29.75], [-0.87, 4.55, 28.89], [0.28, 1.8, 28.03], [2.18, 3.7, 27.98], [1.13, 6.53, 27.04], [0.23, 3.69, 26.1], [-1.71, 5.63, 26.1], [-0.74, 0.78, 25.17], [0.23, 5.63, 24.24], [-1.71, 3.69, 24.24], [1.16, 2.77, 23.32], [-3.62, 3.66, 22.36], [-1.65, 1.69, 22.42], [-0.81, 4.72, 21.48], [0.35, 1.7, 20.51], [2.26, 3.6, 20.46], [-2.33, 2.36, 19.74], [-1.6, 5.5, 18.63]], "relaxed_positions_A": [[1.94, 1.94, 7.14], [1.94, 3.88, 8.09], [-0.0, 5.83, 8.09], [3.88, 3.88, 9.31], [1.94, 1.94, 11.36], [-0.01, 0.02, 13.48], [-0.01, 5.84, 14.66], [1.92, 3.91, 14.62], [1.92, 1.97, 15.72], [-0.24, 0.25, 17.98], [-1.94, 1.94, 7.14], [-1.94, 3.88, 8.09], [-0.0, 1.94, 8.09], [-0.0, 3.88, 9.31], [1.94, 5.82, 11.36], [-0.02, 3.91, 13.47], [-0.02, 1.96, 14.62], [-1.96, 3.9, 14.66], [-1.95, 1.95, 15.73], [0.3, 3.6, 18.18], [0.07, 5.31, 31.32], [1.4, 2.83, 31.03], [0.27, 7.48, 29.81], [-1.68, 1.68, 29.81], [-0.81, 4.49, 28.95], [0.34, 1.74, 28.09], [2.24, 3.64, 28.04], [1.19, 6.48, 27.1], [0.29, 3.64, 26.16], [-1.65, 5.58, 26.16], [-0.68, 0.72, 25.23], [0.29, 5.58, 24.3], [-1.65, 3.64, 24.3], [1.22, 2.7, 23.38], [-3.54, 3.57, 22.39], [-1.59, 1.62, 22.49], [-0.74, 4.66, 21.58], [0.35, 1.67, 20.54], [2.28, 3.59, 20.49], [-2.36, 2.39, 19.86], [-1.58, 5.47, 18.62]], "largest_force_eV_per_A": 0.046}, "run_times": ["structure search with the learned potential PET-MAD and D3 (41 atoms): 92 s on 16 vCPUs (Intel Xeon).", "r²SCAN+rVV10 relaxation of a slab in our DFT code, 5 runs (20 to 41 atoms): 107 to 741 s each on 16 vCPUs (AMD EPYC).", "r²SCAN+rVV10 single point of a slab in our DFT code, 5 runs (20 to 41 atoms): 27 to 326 s each on 16 vCPUs (AMD EPYC).", "r²SCAN+rVV10 relaxation of a slab in our DFT code, 2 runs (21 atoms): 32 to 47 s each on 16 vCPUs (AMD EPYC).", "r²SCAN+rVV10 single point of a slab in our DFT code, 2 runs (21 atoms): 24 to 32 s each on 16 vCPUs (AMD EPYC)."]}